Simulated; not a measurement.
{"formula": "ZnS", "space_group": "P3m1", "property": "electric field gradients and quadrupole couplings", "method": {"name": "r²SCAN", "program": "dft", "known_error": "In our tests on 74 crystals, 83 quadrupole couplings of various elements lay typically 10% from the measured ones, and within 25% four times in five, though small ones can be far off."}, "notes": ["The gradients are for atoms at rest. Vzz is the tensor's principal value of largest size. A coupling is the size of eQVzz/h, for the isotope's tabulated quadrupole moment Q (Stone, IAEA, INDC(NDS)-0833, 2021). A site's number counts its element's sites in the structure's order.", "The remaining notes are on the crystal's structure and ground state.", "The gap in r²SCAN is typically 20 to 30% too narrow, by our tests."], "structure": {"cell": {"a": 3.81, "c": 80.932}, "sites": [["Zn", "1a", 0, 0, 0], ["Zn", "1a", 0, 0, 0.077], ["Zn", "1a", 0, 0, 0.154], ["Zn", "1a", 0, 0, 0.2694], ["Zn", "1a", 0, 0, 0.3847], ["Zn", "1a", 0, 0, 0.5001], ["Zn", "1a", 0, 0, 0.6154], ["Zn", "1a", 0, 0, 0.7308], ["Zn", "1a", 0, 0, 0.8461], ["Zn", "1b", "1/3", "2/3", 0.1155], ["Zn", "1b", "1/3", "2/3", 0.2309], ["Zn", "1b", "1/3", "2/3", 0.3079], ["Zn", "1b", "1/3", "2/3", 0.4232], ["Zn", "1b", "1/3", "2/3", 0.5385], ["Zn", "1b", "1/3", "2/3", 0.6539], ["Zn", "1b", "1/3", "2/3", 0.7692], ["Zn", "1b", "1/3", "2/3", 0.8846], ["Zn", "1b", "1/3", "2/3", 0.9616], ["Zn", "1c", "2/3", "1/3", 0.0385], ["Zn", "1c", "2/3", "1/3", 0.1924], ["Zn", "1c", "2/3", "1/3", 0.3463], ["Zn", "1c", "2/3", "1/3", 0.4616], ["Zn", "1c", "2/3", "1/3", 0.577], ["Zn", "1c", "2/3", "1/3", 0.6923], ["Zn", "1c", "2/3", "1/3", 0.8077], ["Zn", "1c", "2/3", "1/3", 0.9231], ["S", "1a", 0, 0, 0.0482], ["S", "1a", 0, 0, 0.1252], ["S", "1a", 0, 0, 0.2405], ["S", "1a", 0, 0, 0.3559], ["S", "1a", 0, 0, 0.4713], ["S", "1a", 0, 0, 0.5866], ["S", "1a", 0, 0, 0.702], ["S", "1a", 0, 0, 0.8173], ["S", "1a", 0, 0, 0.9712], ["S", "1b", "1/3", "2/3", 0.0866], ["S", "1b", "1/3", "2/3", 0.202], ["S", "1b", "1/3", "2/3", 0.279], ["S", "1b", "1/3", "2/3", 0.3944], ["S", "1b", "1/3", "2/3", 0.5097], ["S", "1b", "1/3", "2/3", 0.6251], ["S", "1b", "1/3", "2/3", 0.7404], ["S", "1b", "1/3", "2/3", 0.8557], ["S", "1b", "1/3", "2/3", 0.9327], ["S", "1c", "2/3", "1/3", 0.0096], ["S", "1c", "2/3", "1/3", 0.1636], ["S", "1c", "2/3", "1/3", 0.3175], ["S", "1c", "2/3", "1/3", 0.4328], ["S", "1c", "2/3", "1/3", 0.5482], ["S", "1c", "2/3", "1/3", 0.6635], ["S", "1c", "2/3", "1/3", 0.7788], ["S", "1c", "2/3", "1/3", 0.8942]], "relaxed_in": "r²SCAN", "starting_structure": "a calculated one from the Materials Project"}, "values": {"sites": {"Zn1": {"Vzz_1e21_V_per_m2": 0.038, "asymmetry": 0.0, "Vzz_axis": "along c (towards a neighbouring S)", "isotope": "67Zn", "quadrupole_coupling_size_MHz": 0.111, "highest_NQR_line_MHz": 0.033}, "Zn2": {"Vzz_1e21_V_per_m2": 0.054, "asymmetry": 0.0, "Vzz_axis": "along c (towards a neighbouring S)", "isotope": "67Zn", "quadrupole_coupling_size_MHz": 0.16, "highest_NQR_line_MHz": 0.048}, "Zn3": {"Vzz_1e21_V_per_m2": 0.021, "asymmetry": 0.0, "Vzz_axis": "along c (towards a neighbouring S)", "isotope": "67Zn", "quadrupole_coupling_size_MHz": 0.061, "highest_NQR_line_MHz": 0.018}, "Zn4": {"Vzz_1e21_V_per_m2": -0.082, "asymmetry": 0.0, "Vzz_axis": "along c (towards a neighbouring S)", "isotope": "67Zn", "quadrupole_coupling_size_MHz": 0.24, "highest_NQR_line_MHz": 0.072}, "Zn5": {"Vzz_1e21_V_per_m2": 0.005, "asymmetry": 0.0, "Vzz_axis": "along c (towards a neighbouring S)", "isotope": "67Zn", "quadrupole_coupling_size_MHz": 0.015, "highest_NQR_line_MHz": 0.005}, "Zn6": {"Vzz_1e21_V_per_m2": 0.005, "asymmetry": 0.0, "Vzz_axis": "along c (towards a neighbouring S)", "isotope": "67Zn", "quadrupole_coupling_size_MHz": 0.015, "highest_NQR_line_MHz": 0.005}, "Zn7": {"Vzz_1e21_V_per_m2": 0.007, "asymmetry": 0.0, "Vzz_axis": "along c (towards a neighbouring S)", "isotope": "67Zn", "quadrupole_coupling_size_MHz": 0.019, "highest_NQR_line_MHz": 0.006}, "Zn8": {"Vzz_1e21_V_per_m2": 0.007, "asymmetry": 0.0, "Vzz_axis": "along c (towards a neighbouring S)", "isotope": "67Zn", "quadrupole_coupling_size_MHz": 0.02, "highest_NQR_line_MHz": 0.006}, "Zn9": {"Vzz_1e21_V_per_m2": 0.007, "asymmetry": 0.0, "Vzz_axis": "along c (towards a neighbouring S)", "isotope": "67Zn", "quadrupole_coupling_size_MHz": 0.022, "highest_NQR_line_MHz": 0.007}, "Zn10": {"Vzz_1e21_V_per_m2": -0.082, "asymmetry": 0.0, "Vzz_axis": "along c (towards a neighbouring S)", "isotope": "67Zn", "quadrupole_coupling_size_MHz": 0.241, "highest_NQR_line_MHz": 0.072}, "Zn11": {"Vzz_1e21_V_per_m2": 0.035, "asymmetry": 0.0, "Vzz_axis": "along c (towards a neighbouring S)", "isotope": "67Zn", "quadrupole_coupling_size_MHz": 0.104, "highest_NQR_line_MHz": 0.031}, "Zn12": {"Vzz_1e21_V_per_m2": 0.02, "asymmetry": 0.0, "Vzz_axis": "along c (towards a neighbouring S)", "isotope": "67Zn", "quadrupole_coupling_size_MHz": 0.06, "highest_NQR_line_MHz": 0.018}, "Zn13": {"Vzz_1e21_V_per_m2": 0.0}, "Zn14": {"Vzz_1e21_V_per_m2": 0.0}, "Zn15": {"Vzz_1e21_V_per_m2": 0.007, "asymmetry": 0.0, "Vzz_axis": "along c (towards a neighbouring S)", "isotope": "67Zn", "quadrupole_coupling_size_MHz": 0.022, "highest_NQR_line_MHz": 0.006}, "Zn16": {"Vzz_1e21_V_per_m2": 0.006, "asymmetry": 0.0, "Vzz_axis": "along c (towards a neighbouring S)", "isotope": "67Zn", "quadrupole_coupling_size_MHz": 0.018, "highest_NQR_line_MHz": 0.005}, "Zn17": {"Vzz_1e21_V_per_m2": 0.039, "asymmetry": 0.0, "Vzz_axis": "along c (towards a neighbouring S)", "isotope": "67Zn", "quadrupole_coupling_size_MHz": 0.116, "highest_NQR_line_MHz": 0.035}, "Zn18": {"Vzz_1e21_V_per_m2": 0.024, "asymmetry": 0.0, "Vzz_axis": "along c (towards a neighbouring S)", "isotope": "67Zn", "quadrupole_coupling_size_MHz": 0.07, "highest_NQR_line_MHz": 0.021}, "Zn19": {"Vzz_1e21_V_per_m2": -0.078, "asymmetry": 0.0, "Vzz_axis": "along c (towards a neighbouring S)", "isotope": "67Zn", "quadrupole_coupling_size_MHz": 0.231, "highest_NQR_line_MHz": 0.069}, "Zn20": {"Vzz_1e21_V_per_m2": 0.005, "asymmetry": 0.0, "Vzz_axis": "along c (towards a neighbouring S)", "isotope": "67Zn", "quadrupole_coupling_size_MHz": 0.015, "highest_NQR_line_MHz": 0.004}, "Zn21": {"Vzz_1e21_V_per_m2": 0.0}, "Zn22": {"Vzz_1e21_V_per_m2": 0.0}, "Zn23": {"Vzz_1e21_V_per_m2": 0.005, "asymmetry": 0.0, "Vzz_axis": "along c (towards a neighbouring S)", "isotope": "67Zn", "quadrupole_coupling_size_MHz": 0.016, "highest_NQR_line_MHz": 0.005}, "Zn24": {"Vzz_1e21_V_per_m2": 0.008, "asymmetry": 0.0, "Vzz_axis": "along c (towards a neighbouring S)", "isotope": "67Zn", "quadrupole_coupling_size_MHz": 0.024, "highest_NQR_line_MHz": 0.007}, "Zn25": {"Vzz_1e21_V_per_m2": 0.006, "asymmetry": 0.0, "Vzz_axis": "along c (towards a neighbouring S)", "isotope": "67Zn", "quadrupole_coupling_size_MHz": 0.019, "highest_NQR_line_MHz": 0.006}, "Zn26": {"Vzz_1e21_V_per_m2": -0.08, "asymmetry": 0.0, "Vzz_axis": "along c (towards a neighbouring S)", "isotope": "67Zn", "quadrupole_coupling_size_MHz": 0.235, "highest_NQR_line_MHz": 0.071}, "S1": {"Vzz_1e21_V_per_m2": 0.08, "asymmetry": 0.0, "isotope": "33S", "quadrupole_coupling_size_MHz": 0.134, "highest_NQR_line_MHz": 0.067}, "S2": {"Vzz_1e21_V_per_m2": 0.07, "asymmetry": 0.0, "isotope": "33S", "quadrupole_coupling_size_MHz": 0.117, "highest_NQR_line_MHz": 0.059}, "S3": {"Vzz_1e21_V_per_m2": 0.195, "asymmetry": 0.0, "isotope": "33S", "quadrupole_coupling_size_MHz": 0.328, "highest_NQR_line_MHz": 0.164}, "S4": {"Vzz_1e21_V_per_m2": 0.0}, "S5": {"Vzz_1e21_V_per_m2": 0.0}, "S6": {"Vzz_1e21_V_per_m2": 0.005, "asymmetry": 0.0, "isotope": "33S", "quadrupole_coupling_size_MHz": 0.0084, "highest_NQR_line_MHz": 0.0042}, "S7": {"Vzz_1e21_V_per_m2": 0.0}, "S8": {"Vzz_1e21_V_per_m2": 0.0}, "S9": {"Vzz_1e21_V_per_m2": 0.007, "asymmetry": 0.0, "isotope": "33S", "quadrupole_coupling_size_MHz": 0.012, "highest_NQR_line_MHz": 0.006}, "S10": {"Vzz_1e21_V_per_m2": 0.194, "asymmetry": 0.0, "isotope": "33S", "quadrupole_coupling_size_MHz": 0.325, "highest_NQR_line_MHz": 0.163}, "S11": {"Vzz_1e21_V_per_m2": 0.006, "asymmetry": 0.0, "isotope": "33S", "quadrupole_coupling_size_MHz": 0.01, "highest_NQR_line_MHz": 0.005}, "S12": {"Vzz_1e21_V_per_m2": 0.074, "asymmetry": 0.0, "isotope": "33S", "quadrupole_coupling_size_MHz": 0.124, "highest_NQR_line_MHz": 0.062}, "S13": {"Vzz_1e21_V_per_m2": 0.0}, "S14": {"Vzz_1e21_V_per_m2": 0.0}, "S15": {"Vzz_1e21_V_per_m2": 0.0}, "S16": {"Vzz_1e21_V_per_m2": 0.0}, "S17": {"Vzz_1e21_V_per_m2": 0.01, "asymmetry": 0.0, "isotope": "33S", "quadrupole_coupling_size_MHz": 0.017, "highest_NQR_line_MHz": 0.009}, "S18": {"Vzz_1e21_V_per_m2": 0.074, "asymmetry": 0.0, "isotope": "33S", "quadrupole_coupling_size_MHz": 0.123, "highest_NQR_line_MHz": 0.062}, "S19": {"Vzz_1e21_V_per_m2": 0.195, "asymmetry": 0.0, "isotope": "33S", "quadrupole_coupling_size_MHz": 0.328, "highest_NQR_line_MHz": 0.164}, "S20": {"Vzz_1e21_V_per_m2": 0.0}, "S21": {"Vzz_1e21_V_per_m2": 0.0}, "S22": {"Vzz_1e21_V_per_m2": 0.0}, "S23": {"Vzz_1e21_V_per_m2": 0.0}, "S24": {"Vzz_1e21_V_per_m2": 0.0}, "S25": {"Vzz_1e21_V_per_m2": 0.0}, "S26": {"Vzz_1e21_V_per_m2": 0.196, "asymmetry": 0.0, "isotope": "33S", "quadrupole_coupling_size_MHz": 0.33, "highest_NQR_line_MHz": 0.165}}}, "ground_state": {"method": "r²SCAN", "program": "dft", "energy_above_hull_meV_per_atom": 0, "magnetic_order": "none"}, "notes_on_the_results": {"notes": ["At Zn13, Zn14, Zn21, Zn22, S4, S5, S7, S8, S13, S14, S15, S16, S20, S21, S22, S23, S24 and S25, Vzz is under 0.005 in size, and is counted as zero."]}, "run_times": {"this_property": ["r²SCAN single point with electric field gradients (52 atoms, 100 k-points): 77 s on 16 vCPUs (Intel Xeon)."]}}